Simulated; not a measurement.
{"series": "The residual resistivity of carbides with O on sites of C, about 12 for each 100 of all the crystal's sites", "what_changes": "the host", "about": "These values are gathered from the members' own records, and the series may have further members that aren't given here. A pair of members is compared in the methods that have both. The methods disagree on it if two put it in opposite orders, each by more than any stated margin, and it's otherwise too close to tell if one is within that margin. Signs are counted likewise. A percentage is null where the mean size is within the margin. Agreement between methods doesn't show that they're right.", "quantities": [{"quantity": "the residual resistivity, in µΩ·cm", "methods_and_checks": ["The Kubo–Greenwood formula on plane-wave DFT in VASP, with our own extrapolation from an added scattering rate η to none, in three random supercells of about 200 sites, with their atoms at rest after relaxations by a learned potential and then PBEsol. The cells' scatter leaves a value unsure by several per cent or more, in all the methods alike, so close members' order is unsure. We didn't calculate whether a crystal would hold so much disorder. We compared about 680 of our results with about 3 defects for each 100 sites, in PBEsol, with the dilute limit by another method and program, which they needn't match exactly. In hosts with ample carriers, about 530 defects with no spin gave a median of 0.99 times that limit, with four fifths between 0.78 and 1.22 times, and all between 0.3 and 2.5. Another 70 weak scatterers, whose limit is under 5 µΩ·cm, gave 0.8 to 2.3 times, and 34 that were run with spin 0.2 to 1.9. In semimetals and other hosts with few carriers, 46 gave 0.1 to 3.3 times. That leaves out the cases that we call unresolved and ten whose guests lay in another place, and no larger amount was compared. The functionals share these errors, so their spread is no bound on them. This method narrowly passed its lab check on crystals. r²SCAN (or PBEsol, for three with moments) was off by a factor of 1.32 on average, where our limit for passing is 1.35, against the measured residual resistivities of 21 crystals with 2 to 26% of vacancies or solutes. It gave 0.6 to 1.3 times the measured value, but 3.5 times for one nitride whose perfect crystal is unstable. It put in the right order all ten pairs that differ only in amount, and whose measured values differ by over 20%. None had interstitials or exchanged atoms, and none was of NiAl, TiN, Ru, Mo, Rh or Ir."], "members": [{"member": "TaC (rock salt), with 12.0 for each 100 of all its sites, which is 24% of its C sites", "r²SCAN": 83.9, "PBEsol": 80.7, "LDA": 80.7}, {"member": "TiC (rock salt), with 12.0 for each 100 of all its sites, which is 24% of its C sites", "note": "The perfect crystal should give zero, but gives 7.7 µΩ·cm in PBEsol and 8.7 µΩ·cm in LDA, as the fit can take low transitions between a crystal's own bands for scattering. This value may be too high by about as much.", "r²SCAN": 57.9, "PBEsol": 57.4, "LDA": 57.6}, {"member": "WC (WC type), with 11.8 for each 100 of all its sites, which is 24% of its C sites", "r²SCAN": 72.7, "PBEsol": 69.2, "LDA": 68.9}], "agreement": {"margin": 2.0, "all methods": {"on_each_member's_sign": {"agree": 3, "disagree": 0}, "on_each_pair's_order": {"agree": 3, "disagree": 0}}, "PBEsol against r²SCAN": {"on_each_member's_sign": {"agree": 3, "disagree": 0}, "on_each_pair's_order": {"agree": 3, "disagree": 0}, "mean_difference": -2.4, "mean_absolute_difference_as_percent_of_the_mean_size": 3.4, "mean_absolute_difference_in_changes_between_members_as_percent_of_their_mean_size": 11.5}, "LDA against r²SCAN": {"on_each_member's_sign": {"agree": 3, "disagree": 0}, "on_each_pair's_order": {"agree": 3, "disagree": 0}, "mean_difference": -2.43, "mean_absolute_difference_as_percent_of_the_mean_size": 3.4, "mean_absolute_difference_in_changes_between_members_as_percent_of_their_mean_size": 13.5}}}]}